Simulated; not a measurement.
{"material": "amorphous Si₄₀Al₃₁Hf₂₉ oxynitride with 50% N", "nominal_atomic_percent": {"Al": 12.52, "Hf": 11.71, "N": 29.81, "O": 29.81, "Si": 16.16}, "how_its_cells_were_made": "The learned potential PET-MAD-S 1.6 cooled 6 melts of about 101 atoms (starting temperature 4200 to 4400 K) at 91 to 98 K/ps, with its pressure corrected to DFT's, to 45% of their starting temperature, and then to 300 K in a few ps. VASP, in r²SCAN+rVV10 without spin, then relaxed each glass's atoms and volume at 0 K. Springs kept the hot anions from pairing. So fast a quench leaves more disorder than a real glass has, and the composition may really crystallise or unmix.", "cell": "Number 2 of 6. One cell's values scatter about the glass's.", "atoms_in_the_cell": {"Al": 13, "Hf": 12, "N": 31, "O": 31, "Si": 17}, "structure": {"method": "A learned potential's quench, last relaxed in r²SCAN+rVV10 by our DFT code.", "cubic_cell_side_angstrom": 10.765, "positions_angstrom": {"Al": [[2.92, 3.11, 2.71], [8.05, 3.21, 3.96], [10.62, 3.32, 1.96], [4.03, 5.65, 4.54], [1.78, 0.77, 1.25], [7.06, 0.03, 2.78], [10.6, 6.45, 1.57], [8.54, 7.39, 10.51], [1.8, 8.76, 0.57], [6.3, 1.97, 9.45], [4.91, 3.89, 0.24], [7.77, 7.3, 7.67], [6.89, 10.55, 5.62]], "Hf": [[2.73, 5.91, 1.19], [5.64, 7.07, 9.94], [2.5, 8.01, 8.45], [10.38, 4.98, 9.03], [1.66, 10.75, 6.41], [8.64, 2.33, 7.31], [0.88, 9.32, 3.42], [4.23, 9.32, 5.11], [10.41, 9.73, 8.59], [4.27, 2.23, 7.72], [8.32, 7.62, 4.29], [0.88, 2.54, 7.77]], "N": [[5.34, 4.99, 5.72], [8.12, 4.05, 5.7], [4.3, 7.3, 5.51], [6.43, 2.91, 0.28], [10.37, 3.95, 6.95], [3.96, 6.18, 2.77], [5.23, 0.65, 8.68], [9.83, 6.5, 5.54], [5.58, 0.19, 4.42], [7.84, 9.67, 4.19], [10.51, 0.36, 3.95], [7.67, 4.32, 2.49], [3.99, 2.14, 5.63], [2.93, 10.09, 1.29], [7.21, 6.41, 0.45], [8.44, 0.73, 5.96], [1.28, 2.1, 5.45], [10.69, 0.63, 7.53], [9.24, 2.67, 0.9], [6.67, 6.96, 3.11], [2.36, 9.85, 4.62], [3.15, 3.83, 1.07], [10.15, 8.87, 4.86], [9.98, 2.94, 9.06], [4.13, 3.12, 9.53], [1.32, 2.14, 2.55], [2.59, 3.91, 7.02], [6.48, 2.87, 7.54], [0.94, 8.73, 7.14], [1.61, 4.21, 9.43], [1.13, 7.67, 1.97]], "O": [[4.57, 8.68, 9.06], [9.98, 0.42, 10.27], [4.62, 5.63, 0.08], [3.45, 9.7, 7.17], [2.82, 4.2, 4.23], [2.57, 7.35, 10.5], [1.07, 6.22, 8.06], [9.95, 6.26, 10.61], [9.95, 3.04, 3.67], [9.08, 6.68, 2.48], [8.77, 5.78, 7.86], [7.49, 8.03, 9.25], [5.01, 8.12, 1.0], [9.61, 8.81, 10.63], [4.58, 8.82, 3.13], [1.78, 1.77, 10.58], [5.91, 9.56, 6.77], [7.13, 7.22, 5.93], [6.34, 2.77, 4.7], [8.43, 10.32, 1.66], [0.42, 10.27, 1.46], [4.35, 2.19, 2.96], [6.05, 6.55, 7.92], [5.77, 10.61, 1.58], [2.5, 1.23, 7.77], [1.35, 9.32, 9.66], [9.21, 8.43, 7.39], [3.52, 6.24, 8.29], [7.53, 1.82, 2.76], [0.65, 4.9, 1.7], [7.99, 1.45, 9.25]], "Si": [[9.68, 10.16, 0.77], [4.51, 9.67, 1.63], [5.02, 1.76, 4.36], [0.38, 1.89, 4.02], [9.28, 10.44, 4.85], [7.56, 5.95, 2.03], [6.44, 3.76, 6.07], [2.65, 3.14, 5.54], [5.14, 7.35, 2.55], [7.61, 2.94, 1.47], [10.42, 7.94, 6.27], [2.62, 3.14, 10.34], [5.59, 6.54, 6.33], [4.91, 9.94, 8.06], [9.33, 5.1, 6.34], [9.3, 1.94, 10.16], [2.36, 5.13, 8.15]]}}, "density": {"method": "The volume that VASP's r²SCAN+rVV10 gave after the learned potential's quench.", "known_error": "It was 4% from the measured density (root mean square) in 45 oxide glasses and dense films.", "g_per_cm3": 5.19}, "thermal_conductivity": {"method": "Calculated by the harmonic theory of Allen and Feldman, in r²SCAN+rVV10 without spin, by our plane-wave PAW DFT code. That relaxed the cell's atoms again at its volume, to 0.003 eV/Å, and found its force constants by perturbation theory, at 500 eV and Γ. They were interpolated to 4×4×4 wavevectors, with the long-ranged forces of the Born charges. A mode's diffusivity sums its couplings to the others by the heat flux, and we gave that sum's delta function a Gaussian's standard deviation of 1.4 meV, which is four spacings of the lower half of the modes. The modes have Bose–Einstein statistics, and the structure is frozen at every temperature. Anharmonicity, the long free paths of sound waves, any electrons' heat and a film's interfaces are left out.", "known_error": "It usually reads low, and it failed its check on films. For about 55 bulk oxide glasses at room temperature, it gave a median 0.8 of the measured value, and 0.65 to 1.1 for eight in ten. About a quarter of those were measured as diffusivities, which we multiplied by our own heat capacities. For 19 oxide and nitride films the median was 0.8 too, but that range was 0.5 to 1.6, and it predicted the changes between one laboratory's films no better than assuming none. In–Zn and In–Ga–Zn oxides read 0.45 to 0.75, and no oxide of Hf or Zr could be checked. Other temperatures are nearly unchecked, and the cold values can be much lower still, as Si₃N₄'s was at 100 K.", "at_300_k_w_per_m_k": 0.894, "along_x_y_and_z_at_300_k_w_per_m_k": [0.954, 0.894, 0.833], "by_temperature_w_per_m_k": {"100 K": 0.365, "150 K": 0.554, "200 K": 0.701, "250 K": 0.811, "300 K": 0.894, "400 K": 1.0, "500 K": 1.07, "600 K": 1.11}}, "dielectric_response": {"method": "Perturbation theory in r²SCAN+rVV10 by our DFT code, on a shifted 2×2×2 mesh, with the ions' part from the harmonic modes at Γ. One soft mode can dominate that part in a cell.", "known_error": "These weren't themselves checked against measurements. In 356 oxide cells both constants were a median 2% above those of a method in VASP, whose static constant erred by about 25% against measured oxides. That one was 1.6 to 1.8 times too high for five of nine films with much La or Zr, and only 0.4 to 0.6 of the four highest measured constants, those of Nb₂O₅, SrTa₂O₆, LaLuO₃ and a bismuth borate.", "electronic_dielectric_constant": 4.06, "static_dielectric_constant": 11.0, "mean_born_charges_e": {"Al": 2.88, "Hf": 4.48, "N": -2.55, "O": -2.15, "Si": 3.21}}, "run_times": ["r²SCAN+rVV10 relaxation, perturbation theory with a field and Allen–Feldman sums in our DFT code (104 atoms): 562 s on 16 vCPUs (AMD EPYC)."]}